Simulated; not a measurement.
{"material": "amorphous SiO₂/largely crystalline HfO₂ with an oxide layer of 50% Ga and 50% In", "family": "dipole layers between amorphous silica and largely crystalline hafnia", "design": {"dopant": "Ga", "codopant": "In", "share": 50}, "added_cations_1e14_per_cm2": {"Ga": 3.63, "In": 3.63}, "method": "Learned potentials made this structure. NEP89 quenched the two films, and PET-MAD relaxed them, and then, with every mass set to 25 u, melted the middle of the stack at 5000 K, held it at 3200 K for 4.5 ps, cooled it to 1400 K in 9 ps and then to 100 K, and relaxed it. r²SCAN at 500 eV (PAW, Γ point, dipole correction) then relaxed it for up to 12 steps, towards 0.12 eV/Å. Atoms tagged 0 stayed where the potentials put them, and those tagged 2 moved as one body. The undoped stacks' and crystalline oxides' values were calculated beforehand in the DFT code, with the same PAW files. A threshold shift is the vacuum step of a blank, which is the same stack with a layer of HfO₂, less this stack's.", "check_against_measurements": "This method missed its check: for six elements, differences between mean shifts were 0.32 V off, where 0.25 was allowed and predicting no change gives 0.44. That supports a large change's direction, and not its size. The other quantities are unchecked. No measured shift was compared for Ga. No measured shift was compared for In.", "limits": "There is no silicon channel, gate metal or fixed charge, and the layer was put at the interface by hand. The potentials have no explicit long-range electrostatics. PET-MAD's energies favour large dipoles more than r²SCAN's do, so it probably exaggerates differences between layers. The slab's free faces can set its gap. The melt's height is fixed by an assumed volume for each oxide, which the added thickness mostly repeats.", "note": "This is one small glass. Its step scatters from glass to glass by 0.6 to 1.2 V, depending on the layer, so only the mean of many is a prediction. A state's shares are as the DFT code divides it among the atoms, and another division would give other shares.", "zero_of_the_shifts": "The blank only adds HfO₂ to HfO₂, which should shift nothing, yet its vacuum step lies 0.26 ± 0.05 V from that of the stack with no layer, for an unknown cause. So the zero of these shifts is unsure by about that much, and those from the blank were mostly more negative than the measured ones. This layer's mean shift is negative from the blank and positive from the stack with no layer, so the calculation doesn't show which way it moves a threshold.", "threshold_shift_of_all_cells_V": {"mean": -0.091, "standard_error": 0.069, "cells": 128, "mean_from_the_stack_with_no_layer": 0.173}, "r2SCAN": {"vacuum_step_hafnia_less_silica_eV": -1.172, "slab_gap_eV": 3.546, "highest_filled_state_shares": {"O": 0.95, "Si": 0.0, "Hf": 0.03, "In": 0.02, "Ga": 0.0}, "lowest_empty_state_shares": {"O": 0.51, "Si": 0.03, "Hf": 0.08, "In": 0.35, "Ga": 0.03}, "threshold_shift_V": -0.224, "largest_force_left_eV_per_angstrom": 0.614, "dopants": {"Ga": {"effective_coordination_number": 4.06, "oxygen_bond_angstrom": 1.853, "share_of_its_oxygens_on_Si": 0.59, "share_of_its_oxygens_on_Hf": 0.59}, "In": {"effective_coordination_number": 5.11, "oxygen_bond_angstrom": 2.154, "share_of_its_oxygens_on_Si": 0.37, "share_of_its_oxygens_on_Hf": 0.74}}, "Si_O_Si_bridges": 38, "oxygens_on_one_Si": 20, "O_O_bonds": 0}, "structure_from_the_learned_potentials": {"cell_angstrom": [10.5, 10.5, 28.0], "elements": "O O Si O Si O O O O O Si Si O O O O O O O Si O O Si O O O O O Si O O O O Si O Si O Si O O Si O O O Si O O O Si O Si Si Si Si Si O O O O O O O O O Si Si Si Si O Si O Si O O O Hf O O O O O O O Hf Hf O O O O O Hf Hf O O O O O O Hf Hf O O Hf O Hf O O Hf Hf O Hf Hf O O Hf O Hf O O Hf O O O O O O Hf O Hf O O Hf O O O Hf O Hf Hf O O Hf Hf O O In O Ga O In O O O O O Ga O In O In O O Ga Ga", "tags": "11101100100001111100010011001010101110101001101101000000001100000111111121221212111222211121221111211111122112211222122221212222112211121122211211111111111111111111", "positions_angstrom": [[4.232, 3.674, 10.44], [10.358, 4.403, 9.395], [2.114, 0.625, 9.281], [2.556, 7.418, 8.49], [0.917, 1.6, 11.915], [1.452, 3.389, 15.819], [2.048, 0.667, 7.663], [3.734, 3.728, 5.729], [1.647, 9.603, 9.562], [0.396, 8.59, 7.446], [4.088, 7.032, 8.14], [5.14, 9.681, 6.611], [4.251, 5.845, 7.052], [7.715, 8.095, 12.522], [5.73, 6.265, 17.327], [6.227, 3.976, 12.37], [0.733, 7.337, 10.147], [1.208, 1.53, 10.293], [7.866, 5.01, 7.34], [4.957, 4.532, 6.414], [5.914, 10.472, 7.812], [8.136, 0.077, 9.138], [1.022, 4.642, 8.303], [4.654, 8.32, 7.35], [8.616, 2.166, 10.706], [6.584, 8.664, 9.935], [7.579, 8.41, 7.641], [7.849, 2.363, 8.08], [10.352, 2.897, 15.916], [9.134, 9.117, 5.569], [0.592, 3.193, 12.251], [1.551, 3.405, 7.391], [7.097, 4.346, 9.714], [1.189, 8.236, 8.794], [7.432, 0.187, 11.873], [1.532, 6.817, 11.512], [5.23, 8.768, 12.103], [7.139, 3.821, 8.16], [2.906, 5.927, 11.337], [9.204, 5.132, 5.197], [3.591, 5.146, 10.105], [6.347, 9.361, 5.535], [3.873, 10.435, 5.938], [2.391, 4.914, 9.09], [5.124, 9.928, 15.336], [7.524, 7.031, 5.454], [6.366, 6.365, 11.276], [2.127, 1.177, 12.861], [2.306, 0.413, 6.079], [3.634, 1.105, 9.63], [7.704, 5.474, 5.792], [7.001, 9.549, 8.635], [0.225, 5.644, 5.585], [2.143, 3.384, 5.85], [7.676, 8.526, 6.016], [5.615, 3.677, 7.631], [6.231, 4.824, 5.385], [2.024, 1.841, 5.346], [4.626, 6.244, 9.454], [10.082, 0.704, 12.26], [0.423, 7.21, 5.129], [0.58, 5.734, 7.179], [1.295, 9.807, 5.414], [1.266, 4.502, 5.02], [0.193, 8.676, 5.854], [6.501, 7.985, 11.425], [6.972, 4.876, 11.232], [7.702, 1.585, 9.492], [8.49, 4.809, 11.944], [8.564, 1.278, 12.118], [6.127, 1.781, 9.852], [4.656, 2.085, 10.403], [9.105, 7.071, 21.145], [0.963, 6.459, 15.221], [7.355, 9.824, 22.918], [5.608, 8.535, 22.539], [4.562, 3.89, 17.244], [2.11, 4.551, 20.955], [4.069, 8.659, 18.69], [3.859, 2.141, 22.977], [10.461, 1.398, 15.266], [5.602, 0.534, 14.196], [6.016, 8.582, 15.218], [9.112, 3.293, 22.543], [0.357, 0.707, 21.444], [5.613, 4.543, 20.958], [0.361, 2.141, 22.972], [9.045, 5.669, 17.171], [1.832, 8.19, 17.584], [2.063, 2.984, 18.661], [9.106, 8.536, 22.537], [8.943, 9.891, 18.795], [3.852, 9.826, 22.913], [7.356, 7.384, 22.965], [0.867, 9.32, 14.961], [8.673, 0.263, 17.107], [3.862, 5.682, 19.315], [7.079, 8.668, 18.464], [7.357, 5.952, 21.439], [7.804, 4.049, 13.894], [7.311, 0.538, 19.396], [0.292, 5.58, 19.209], [5.602, 10.1, 18.753], [0.366, 0.088, 19.248], [2.242, 9.986, 18.681], [3.854, 7.386, 22.965], [3.857, 4.581, 22.91], [2.247, 7.938, 14.59], [2.99, 2.608, 17.021], [0.353, 9.827, 22.909], [3.856, 5.954, 21.439], [7.679, 7.211, 17.308], [7.205, 3.387, 18.643], [7.361, 2.139, 22.98], [3.858, 0.707, 21.451], [0.359, 4.582, 22.906], [3.648, 7.009, 17.678], [5.611, 9.794, 20.96], [2.108, 7.074, 21.141], [5.612, 3.29, 22.545], [2.11, 1.822, 21.156], [2.275, 0.676, 17.08], [5.607, 7.068, 21.148], [9.563, 8.075, 18.006], [2.105, 9.797, 20.955], [9.109, 4.546, 20.955], [2.11, 3.293, 22.541], [5.61, 1.818, 21.163], [4.708, 2.69, 13.737], [2.135, 5.628, 17.473], [9.108, 1.822, 21.159], [7.359, 0.705, 21.452], [7.439, 5.876, 19.227], [8.569, 8.05, 15.549], [5.274, 0.022, 16.83], [2.106, 8.538, 22.534], [9.682, 3.965, 14.828], [5.746, 4.667, 18.772], [0.356, 5.956, 21.433], [7.362, 4.58, 22.913], [9.101, 9.797, 20.958], [8.934, 4.333, 18.735], [0.396, 6.666, 17.25], [0.358, 7.386, 22.961], [4.755, 1.557, 11.961], [5.053, 5.261, 15.413], [3.547, 4.358, 13.96], [2.025, 4.7, 19.088], [3.868, 0.631, 19.323], [1.35, 4.633, 14.017], [0.532, 5.734, 12.246], [8.192, 2.186, 13.377], [3.716, 6.877, 15.625], [9.81, 3.096, 17.412], [6.144, 3.436, 14.906], [10.163, 4.412, 11.185], [3.554, 9.538, 14.945], [1.986, 0.61, 14.855], [6.967, 5.904, 14.623], [9.537, 9.958, 15.549], [3.613, 1.922, 15.152], [1.951, 7.871, 12.653], [5.737, 10.469, 12.456], [7.302, 7.696, 14.228]]}, "structure_after_r2SCAN": {"cell_angstrom": [10.5, 10.5, 28.0], "elements": "O O Si O Si O O O O O Si Si O O O O O O O Si O O Si O O O O O Si O O O O Si O Si O Si O O Si O O O Si O O O Si O Si Si Si Si Si O O O O O O O O O Si Si Si Si O Si O Si O O O Hf O O O O O O O Hf Hf O O O O O Hf Hf O O O O O O Hf Hf O O Hf O Hf O O Hf Hf O Hf Hf O O Hf O Hf O O Hf O O O O O O Hf O Hf O O Hf O O O Hf O Hf Hf O O Hf Hf O O In O Ga O In O O O O O Ga O In O In O O Ga Ga", "tags": "11101100100001111100010011001010101110101001101101000000001100000111111121221212111222211121221111211111122112211222122221212222112211121122211211111111111111111111", "positions_angstrom": [[4.177, 3.679, 10.413], [10.337, 4.416, 9.372], [2.109, 0.629, 9.276], [2.556, 7.418, 8.49], [0.893, 1.735, 11.873], [1.275, 3.473, 15.545], [2.048, 0.667, 7.663], [3.734, 3.728, 5.729], [1.65, 9.605, 9.566], [0.396, 8.59, 7.446], [4.088, 7.032, 8.14], [5.14, 9.681, 6.611], [4.251, 5.845, 7.052], [7.668, 8.131, 12.443], [5.505, 6.412, 17.168], [6.115, 4.023, 12.279], [0.663, 7.334, 10.079], [1.206, 1.57, 10.263], [7.866, 5.01, 7.34], [4.957, 4.532, 6.414], [5.914, 10.472, 7.812], [8.129, 0.073, 9.152], [1.022, 4.642, 8.303], [4.654, 8.32, 7.35], [8.598, 2.192, 10.677], [6.507, 8.686, 9.901], [7.579, 8.41, 7.641], [7.849, 2.363, 8.08], [10.217, 3.042, 15.807], [9.134, 9.117, 5.569], [0.495, 3.301, 12.184], [1.551, 3.405, 7.391], [7.077, 4.38, 9.688], [1.189, 8.236, 8.794], [7.45, 0.205, 11.889], [1.471, 6.874, 11.452], [5.195, 8.823, 12.09], [7.139, 3.821, 8.16], [2.84, 5.961, 11.315], [9.204, 5.132, 5.197], [3.552, 5.167, 10.108], [6.347, 9.361, 5.535], [3.873, 10.435, 5.938], [2.381, 4.93, 9.07], [4.978, 10.056, 15.267], [7.524, 7.031, 5.454], [6.289, 6.408, 11.239], [2.14, 1.434, 12.851], [2.306, 0.413, 6.079], [3.634, 1.102, 9.595], [7.704, 5.474, 5.792], [7.001, 9.549, 8.635], [0.225, 5.644, 5.585], [2.143, 3.384, 5.85], [7.676, 8.526, 6.016], [5.615, 3.677, 7.631], [6.231, 4.824, 5.385], [2.024, 1.841, 5.346], [4.604, 6.245, 9.457], [10.086, 0.802, 12.259], [0.423, 7.21, 5.129], [0.58, 5.734, 7.179], [1.295, 9.807, 5.414], [1.266, 4.502, 5.02], [0.193, 8.676, 5.854], [6.434, 8.017, 11.387], [6.896, 4.924, 11.19], [7.686, 1.585, 9.483], [8.397, 4.88, 11.914], [8.549, 1.344, 12.102], [6.114, 1.795, 9.828], [4.635, 2.104, 10.363], [8.901, 7.25, 20.92], [0.803, 6.636, 15.026], [7.151, 10.003, 22.693], [5.404, 8.714, 22.314], [4.531, 3.929, 17.131], [1.905, 4.73, 20.73], [3.842, 8.798, 18.537], [3.655, 2.32, 22.752], [10.226, 1.515, 15.196], [5.515, 0.618, 14.136], [5.945, 8.73, 15.265], [8.907, 3.471, 22.318], [0.152, 0.886, 21.219], [5.409, 4.722, 20.733], [0.157, 2.32, 22.747], [8.834, 5.801, 16.961], [1.612, 8.312, 17.383], [2.145, 3.094, 18.378], [8.902, 8.715, 22.312], [8.744, 10.006, 18.558], [3.648, 10.004, 22.688], [7.152, 7.562, 22.74], [0.742, 9.519, 14.774], [8.381, 0.286, 16.854], [3.672, 5.824, 19.105], [6.878, 8.752, 18.281], [7.153, 6.131, 21.213], [7.639, 4.109, 13.845], [7.108, 0.666, 19.176], [0.123, 5.696, 19.004], [5.472, 10.118, 18.598], [0.145, 0.204, 19.036], [1.978, 10.007, 18.493], [3.65, 7.564, 22.739], [3.653, 4.759, 22.685], [2.103, 8.117, 14.439], [3.43, 2.205, 17.294], [0.148, 10.005, 22.684], [3.651, 6.133, 21.213], [7.464, 7.325, 17.039], [7.046, 3.519, 18.557], [7.157, 2.318, 22.754], [3.653, 0.886, 21.226], [0.154, 4.761, 22.681], [3.444, 7.128, 17.484], [5.407, 9.973, 20.735], [1.904, 7.252, 20.916], [5.407, 3.468, 22.32], [1.906, 2.0, 20.931], [2.034, 0.716, 16.966], [5.402, 7.246, 20.923], [9.355, 8.188, 17.813], [1.9, 9.976, 20.73], [8.905, 4.725, 20.73], [1.906, 3.472, 22.316], [5.406, 1.997, 20.938], [4.513, 2.726, 13.671], [1.94, 5.78, 17.258], [8.904, 2.001, 20.934], [7.154, 0.883, 21.226], [7.266, 6.04, 19.013], [8.477, 8.132, 15.354], [5.029, 0.288, 16.734], [1.902, 8.716, 22.309], [9.401, 4.085, 14.799], [5.604, 4.832, 18.601], [0.152, 6.135, 21.208], [7.157, 4.759, 22.688], [8.897, 9.976, 20.733], [8.761, 4.493, 18.551], [0.173, 6.788, 17.012], [0.153, 7.565, 22.735], [4.727, 1.573, 11.905], [4.826, 5.282, 15.315], [3.444, 4.436, 13.813], [1.853, 4.776, 18.815], [3.721, 0.873, 19.019], [1.277, 4.722, 13.94], [0.444, 5.835, 12.188], [8.095, 2.26, 13.323], [3.546, 6.996, 15.446], [9.729, 3.25, 17.346], [5.974, 3.487, 14.802], [10.065, 4.521, 11.148], [3.434, 9.666, 14.871], [1.766, 0.9, 14.842], [6.763, 6.026, 14.616], [9.354, 10.075, 15.296], [3.529, 2.035, 15.216], [1.895, 8.011, 12.49], [5.728, 10.536, 12.411], [7.139, 7.772, 14.12]]}, "run_times": ["melt and quench of 2 cells with the learned potential PET-MAD, 64 runs (164 atoms): 2,065 to 4,685 s each on 4 vCPUs (AMD EPYC, Intel Xeon).", "r²SCAN relaxation, 128 runs (164 atoms): 97 to 764 s each on 16 vCPUs (AMD EPYC, Intel Xeon).", "HSE06 single point, 4 runs (164 atoms): 404 to 773 s each on 16 vCPUs (AMD EPYC, Intel Xeon)."]}